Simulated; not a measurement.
{"formula": "Ca4Ag5Au2", "space_group": "P2/m", "property": "plasma frequency and Fermi velocity", "method": {"name": "r²SCAN", "program": "The DFT code and BoltzTraP2 26.3.1", "known_error": "In our tests on 28 metals, its plasma frequencies missed the measured ones by 13% in the median and were mostly too high, most of all in the magnets Fe and FeSn, at 1.7 and 2.6 times the measured."}, "notes": ["BoltzTraP2 interpolated the bands from 4416 irreducible k-points. The sums over the Fermi surface are at 300 K, without spin–orbit coupling. The plasma frequency is Drude's, unscreened. All electrons are taken to have one mean free path λ, which isn't calculated. Correlations that make electrons heavier are left out."], "structure": {"cell": {"a": 7.295, "b": 4.098, "c": 8.74, "beta": 94.72}, "sites": [["Ca", "2m", 0.2612, 0, 0.5843], ["Ca", "2m", 0.2832, 0, 0.1264], ["Ag", "1b", 0, 0.5, 0], ["Ag", "2n", 0.0287, 0.5, 0.327], ["Ag", "2n", 0.3415, 0.5, 0.8689], ["Au", "2n", 0.4116, 0.5, 0.3552]], "relaxed_in": "r²SCAN", "starting_structure": "a calculated one from the Alexandria database"}, "values": {"plasma_frequency_eV": 4.56, "rms_fermi_velocity_1e5_m_per_s": 7.23, "resistivity_times_mean_free_path_1e-16_ohm_m2": 18.1, "lowest_plasma_frequency_eV": 4.27, "highest_plasma_frequency_eV": 4.97, "resistivity_times_mean_free_path_along_best_axis_1e-16_ohm_m2": 15.6, "resistivity_times_mean_free_path_along_worst_axis_1e-16_ohm_m2": 21.0}, "ground_state": {"method": "r²SCAN", "program": "dft", "energy_above_hull_meV_per_atom": 63, "magnetic_order": "none"}, "notes_on_the_results": {"notes": ["The plasma frequency is 4.97 eV at 18° from [10−1], 4.41 at 7° from [101] and 4.27 along b, with a root mean square of 4.56. On their own k-mesh, these sums have 0.36 states per eV and atom at the Fermi level.", "The resistivity times λ is 15.6 × 10⁻¹⁶ Ω m² at 14° from [10−1], 18.6 at 4° from [101] and 21.0 along b, with a harmonic mean of 18.1."]}, "run_times": {"this_property": ["r²SCAN single point with band energies, 14 runs (11 atoms, 180 k-points): from 11 s (bands at 84 k-points) to 37 s (bands at 883 k-points) on 16 vCPUs, summing to 6.0 min.", "BoltzTraP2, band interpolation and Boltzmann transport, 4 runs (11 atoms, 6 bands): from 5 s (84 irreducible k-points) to 15 s (1,584 irreducible k-points) on 4 vCPUs (Intel Xeon), summing to 35 s.", "BoltzTraP2, band interpolation and Boltzmann transport (11 atoms, 6 bands, 4,416 irreducible k-points): 44 s on 32 vCPUs (AMD EPYC).", "Together these used 2.0 vCPU-hours."]}}